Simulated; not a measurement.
{"formula": "Mn2Pd3O8", "space_group": "C2/m", "property": "phonon spectrum", "method": {"name": "harmonic phonons by finite displacements in r²SCAN+U", "program": "The DFT code for the forces and phonopy 4.13 for the interpolation, with our own scripts for the force constants and sums", "known_error": "In our tests of r²SCAN on magnetic insulators, mostly with a U, the highest optical frequency at Γ, without any longitudinal shift, was typically 1% from the measured one and at worst 35% (17 crystals), and the entropy, which lacks the spins' part, up to 22% too low (4)."}, "notes": ["The force constants are from frozen waves at 6 distinct wavevectors, on a superlattice that is at least 10 Å across.", "The LO–TO splitting is from Born charges and ε∞ found by perturbation theory with PBEsol+U, on the crystal as relaxed in PBEsol+U, with a U of 3.9 eV on Mn, so the longitudinal modes and the highest frequency are less sure than the rest.", "The optical frequencies at Γ are without the shift of the longitudinal modes.", "The sums over the modes are given whether or not the crystal survives to each temperature, and leave out anharmonicity, thermal expansion and the spins' part.", "An instability between the calculated wavevectors could be missed, as could a weak one to a uniform strain.", "The Debye temperature is that of a Debye spectrum with the same mean frequency, and can lie far from the usual one, which rests on the sound waves.", "The dispersion's lines are in the reciprocal axes of the conventional cell, and run from Γ up to the wave that doubles the primitive cell. A point with * is interpolated, which is least sure for the lowest branches, and can make a real mode imaginary. At ζ = 0 the longitudinal modes have their shift for that direction.", "Wavevectors q are in the reciprocal axes of the conventional cell.", "The remaining notes are on the crystal's structure and ground state.", "In our tests on oxides of divalent Mn or Ni, the gap in r²SCAN with a U was mostly too narrow, by up to 1.8 eV.", "r²SCAN+U can choose the wrong magnetic order, or give one to a crystal that really has none."], "structure": {"cell": {"a": 10.185, "b": 5.988, "c": 5.169, "beta": 104.13}, "sites": [["Mn", "4i", 0.2918, 0, 0.8887], ["Pd", "2a", 0, 0, 0], ["Pd", "4h", 0, 0.2523, 0.5], ["O", "4i", 0.1034, 0, 0.3825], ["O", "4i", 0.3948, 0, 0.6021], ["O", "8j", 0.1186, 0.2267, 0.8742]], "relaxed_in": "r²SCAN+U (U = 1.7 eV on Mn)", "starting_structure": "a calculated one from the Alexandria database"}, "values": {"has_imaginary_modes": false, "highest_frequency_cm-1": 646, "optical_frequencies_at_gamma_cm-1": [137, 162, 166, 171, 171, 201, 219, 227, 231, 245, 247, 271, 298, 336, 337, 338, 396, 410, 462, 487, 490, 494, 501, 506, 515, 527, 536, 537, 540, 546, 548, 558, 567, 574, 622, 624], "highest_longitudinal_frequency_at_gamma_cm-1": 646, "frequencies_at_zone_boundary_cm-1": {"q = (1, 0, 0)": [24, 54, 129, 131, 146, 152, 170, 171, 184, 199, 204, 235, 246, 255, 282, 309, 330, 340, 347, 399, 421, 457, 472, 486, 491, 492, 503, 511, 512, 532, 535, 536, 541, 551, 571, 579, 606, 632, 646], "q = (1, 0, 1/2)": [83, 95, 119, 135, 136, 138, 150, 174, 182, 204, 211, 223, 240, 271, 281, 281, 295, 340, 374, 395, 429, 457, 476, 477, 499, 500, 502, 506, 513, 516, 535, 543, 551, 557, 574, 591, 592, 636, 639], "q = (1/2, 1/2, 0)": [86, 92, 106, 108, 140, 160, 162, 184, 188, 204, 217, 225, 246, 252, 292, 292, 316, 324, 360, 372, 410, 470, 480, 484, 499, 506, 508, 513, 522, 527, 537, 547, 564, 566, 571, 596, 601, 617, 623], "q = (1/2, 1/2, 1/2)": [94, 106, 120, 132, 141, 168, 174, 177, 186, 191, 214, 214, 235, 258, 275, 283, 305, 314, 378, 388, 410, 469, 480, 486, 497, 498, 515, 516, 525, 542, 546, 546, 551, 553, 567, 588, 604, 613, 622], "q = (0, 0, 1/2)": [100, 100, 108, 109, 132, 164, 165, 168, 194, 196, 219, 231, 234, 271, 276, 291, 292, 347, 368, 408, 410, 471, 475, 486, 495, 500, 504, 511, 525, 537, 542, 544, 544, 555, 574, 575, 578, 623, 634]}, "dispersion_cm-1": {"(ζ, 0, 0)": {"ζ = 0": [0, 0, 0, 137, 164, 166, 171, 181, 201, 219, 231, 245, 247, 251, 275, 298, 336, 337, 339, 396, 415, 462, 487, 490, 494, 501, 506, 516, 527, 536, 537, 546, 547, 558, 561, 567, 574, 624, 636], "ζ = 1/2*": [21, 27, 92, 132, 149, 165, 173, 175, 188, 209, 224, 231, 247, 260, 278, 304, 334, 340, 341, 396, 419, 460, 480, 487, 494, 499, 509, 509, 514, 532, 537, 540, 545, 550, 568, 576, 592, 628, 641], "ζ = 1": [24, 54, 129, 131, 146, 152, 170, 171, 184, 199, 204, 235, 246, 255, 282, 309, 330, 340, 347, 399, 421, 457, 472, 486, 491, 492, 503, 511, 512, 532, 535, 536, 541, 551, 571, 579, 606, 632, 646]}, "(0, ζ, 0)": {"ζ = 0": [0, 0, 0, 137, 162, 171, 171, 172, 201, 219, 227, 235, 245, 247, 271, 298, 336, 337, 338, 396, 410, 462, 487, 490, 494, 501, 506, 515, 534, 536, 540, 546, 548, 554, 558, 567, 619, 622, 624], "ζ = 1/2*": [72, 87, 106, 125, 134, 161, 162, 180, 200, 207, 216, 217, 245, 255, 291, 292, 314, 327, 358, 374, 409, 468, 482, 483, 501, 504, 511, 512, 513, 534, 535, 547, 565, 567, 582, 584, 608, 614, 623], "ζ = 1": [24, 54, 129, 131, 146, 152, 170, 171, 184, 199, 204, 235, 246, 255, 282, 309, 330, 340, 347, 399, 421, 457, 472, 486, 491, 492, 503, 511, 512, 532, 535, 536, 541, 551, 571, 579, 606, 632, 646]}, "(0, 0, ζ)": {"ζ = 0": [0, 0, 0, 137, 166, 168, 171, 177, 201, 219, 227, 231, 245, 247, 272, 298, 336, 337, 338, 396, 410, 462, 487, 494, 498, 501, 506, 522, 527, 536, 537, 541, 546, 558, 567, 574, 592, 624, 632], "ζ = 1/4*": [41, 54, 98, 128, 151, 159, 179, 180, 189, 196, 218, 228, 258, 260, 265, 300, 312, 342, 353, 404, 408, 468, 487, 488, 493, 499, 504, 523, 526, 531, 538, 540, 549, 557, 569, 575, 586, 624, 633], "ζ = 1/2": [100, 100, 108, 109, 132, 164, 165, 168, 194, 196, 219, 231, 234, 271, 276, 291, 292, 347, 368, 408, 410, 471, 475, 486, 495, 500, 504, 511, 525, 537, 542, 544, 544, 555, 574, 575, 578, 623, 634]}}, "density_of_states": {"bin_width_cm-1": 40, "percent_of_modes": [0, 2, 5, 8, 9, 7, 6, 7, 3, 4, 3, 4, 15, 13, 7, 6, 0]}, "mean_frequency_cm-1": 370, "mean_frequency_by_element_cm-1": {"Mn": 187, "Pd": 266, "O": 455}, "debye_temperature_of_the_mean_frequency_K": 711, "widest_gap_cm-1": 28, "branch_groups": [{"branches": 21, "range_cm-1": [0, 429], "kinetic_energy_percent": {"O": 37, "Pd": 35, "Mn": 28}}, {"branches": 18, "range_cm-1": [457, 646], "kinetic_energy_percent": {"O": 90}}], "zero_point_energy_meV_per_atom": 68.9, "vibrational_free_energy_meV_per_atom": {"50 K": 69, "100 K": 67, "200 K": 60, "298 K": 45, "600 K": -36, "1000 K": -199}, "vibrational_entropy_J_per_K_mol_atoms": {"50 K": 1.0, "100 K": 4.0, "200 K": 11.2, "298 K": 17.8, "600 K": 32.7, "1000 K": 44.8}, "isochoric_heat_capacity_J_per_K_mol_atoms": {"50 K": 2.3, "100 K": 6.8, "200 K": 14.4, "298 K": 18.8, "600 K": 23.1, "1000 K": 24.2}, "isochoric_specific_heat_at_298_K_J_per_g_K": 0.438, "mean_on_site_force_constant_N_per_m": {"Mn": 131, "Pd": 592, "O": 214}, "rms_displacement_along_one_axis_at_298_K_Å": {"Mn": 0.085, "Pd": 0.066, "O": 0.084}, "rms_displacement_along_one_axis_at_0_K_Å": {"Mn": 0.044, "Pd": 0.03, "O": 0.054}, "rms_displacement_by_axis_at_298_K_Å": {"Mn": {"a": 0.082, "b": 0.077, "c": 0.09}, "Pd": {"a": 0.073, "b": 0.059, "c": 0.063}, "O": {"a": 0.087, "b": 0.078, "c": 0.086}}}, "ground_state": {"method": "r²SCAN+U", "program": "dft", "energy_above_hull_meV_per_atom": 116, "magnetic_order": "antiferromagnetic"}, "notes_on_the_results": {"notes": ["The zone's boundary is listed only where a wave doubles the cell. The softest mode there has 59% of its kinetic energy on Pd, 22% on O and 19% on Mn, and moves the atoms mostly along c. O moves furthest.", "The forces are those of its calculated antiferromagnetic order at 0 K."]}, "run_times": {"this_property": ["r²SCAN+U single point, 106 runs (spin-polarised): from 15 s (13 atoms, 192 k-points) to 2.5 min (26 atoms, 96 k-points) on 16 vCPUs, summing to 2.0 h.", "PBEsol+U single point (13 atoms, 72 k-points, spin-polarised): 21 s on 4 vCPUs (Intel Xeon).", "PBEsol+U single point (13 atoms, 297 k-points, spin-polarised): 17 s on 16 vCPUs (Intel Xeon).", "PBEsol+U relaxation (13 atoms, 72 k-points, spin-polarised, 6 steps): 18 s on 16 vCPUs (Intel Xeon).", "PBEsol+U single point with band energies, 3 runs (13 atoms, 297 k-points, spin-polarised): from 31 s (bands at 42 k-points) to 40 s (bands at 15 k-points) on 16 vCPUs (Intel Xeon), summing to 1.8 min.", "PBEsol+U DFPT permittivity and Born charges with their ground state (13 atoms, 144 k-points, further k-points of its own for the field's response, spin-polarised): 97 s on 16 vCPUs (Intel Xeon).", "phonopy, phonon spectrum and thermal properties from given force constants (13 atoms): 6 s on 4 vCPUs (AMD EPYC).", "phonopy, phonon density of states from given force constants (13 atoms): 3 s on 4 vCPUs (AMD EPYC).", "phonopy, phonon dispersion from given force constants (13 atoms): 1 s on 4 vCPUs (AMD EPYC).", "Together these used 33 vCPU-hours."]}}